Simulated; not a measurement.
{"material": "amorphous AlTaO₄ on InGaSb₂", "family": "amorphous insulators on silicon, germanium and other cubic channels", "design": {"channel": "InGaSb2", "host": "Ta", "guest": "Al", "share": 0.5, "nitrogen": 0}, "what": "one cell of amorphous AlTaO₄", "formula": "Al18Ta18O72", "method": "Quenched from the melt with the learned potential PET-MAD, which also gave the vibrations, and relaxed with its cell in r²SCAN (our DFT code). The gap with vibrations is from one snapshot, so its difference from the gap at rest is noisy. A gap is at Γ. It passes over one filled level for every 20 anions, and up to as many empty ones that are spread over fewer than ten atoms. The optical permittivity is from r²SCAN in VASP.", "check_against_measurements": {"summary": "This method failed its check, against internal photoemission from one group on 12 channels and photoemission from seven groups on silicon. Between channels, a change in the insulator's conduction edge over the channel's valence edge was 0.68 eV off (root mean square), where 0.5 was allowed and predicting no change gives 0.70. A change of insulator was 0.69 eV off for electrons, against 0.64, and 0.87 for holes, against 0.92. Without silica, both were about twice as far off as predicting no change. Against internal photoemission, the conduction edges of insulators other than silica lay 0.5 eV too low on silicon, on average, and 0.5 eV too high on germanium. Barriers for holes were 0.7 eV too high on average, and Al₂O₃'s and HfO₂'s on silicon 0.9 to 2.3 eV too high. Nine of the alloy channels weren't compared, SiGe among them. The channel's gap, which the barrier for electrons subtracts, is unchecked, as are the density, the permittivity and the bonds.", "properties": {}}, "caveats": ["By our own rule, a cell is partly crystallised if its cations' strongest Bragg peak is over half a perfect crystal's. Glassy ones have 0.15 to 0.4 of it, and some lie between.", "The hybrid's gaps of these glasses can miss those of real films by about 2 eV either way. Silica's is 9.9 eV against a measured 8.9 (Afanas'ev and Stesmans, 2000)."], "quench_ps": 14.4, "partly_crystallised": false, "density_g_cm3": 5.226, "optical_permittivity_zz": 3.101, "gap_ev": {"r2scan": 4.295, "hse06": 5.447, "dielectric_dependent_pbe0": 6.933, "dielectric_dependent_pbe0_with_vibrations": 6.349}, "cations": {"Al": {"anions_around": 4.444, "median_bond_angstrom": 1.798}, "Ta": {"anions_around": 5.167, "median_bond_angstrom": 1.933}}, "largest_force_left_ev_angstrom": 0.044, "structure_from_learned_potential": {"lattice_angstrom": [[11.586, 0.0, 0.0], [0.0, 11.586, 0.0], [0.0, 0.0, 11.586]], "sites_fractional": [["O", 0.9453, 0.9155, 0.2274], ["O", 0.6044, 0.3097, 0.3195], ["O", 0.2028, 0.8766, 0.2662], ["O", 0.1203, 0.319, 0.0018], ["O", 0.0756, 0.1131, 0.3006], ["O", 0.4353, 0.4558, 0.814], ["Ta", 0.2862, 0.3341, 0.3846], ["Ta", 0.1477, 0.2269, 0.1252], ["Ta", 0.2748, 0.617, 0.5311], ["O", 0.1117, 0.0654, 0.0826], ["Ta", 0.1007, 0.6347, 0.7733], ["O", 0.5982, 0.8389, 0.9622], ["O", 0.3066, 0.1981, 0.1076], ["Ta", 0.8109, 0.5421, 0.5122], ["Ta", 0.9403, 0.3182, 0.6472], ["O", 0.6265, 0.1638, 0.5037], ["Al", 0.6971, 0.6315, 0.2526], ["O", 0.2944, 0.2745, 0.7121], ["O", 0.9944, 0.7364, 0.7008], ["O", 0.0456, 0.1758, 0.6398], ["Al", 0.6531, 0.2878, 0.5932], ["Al", 0.051, 0.4886, 0.4249], ["Al", 0.6, 0.8757, 0.2815], ["O", 0.0508, 0.5429, 0.8922], ["O", 0.7965, 0.2497, 0.6455], ["O", 0.1956, 0.3214, 0.2574], ["Al", 0.4319, 0.5811, 0.2974], ["O", 0.3495, 0.8459, 0.0502], ["O", 0.9059, 0.1224, 0.4667], ["O", 0.3921, 0.8734, 0.7882], ["Al", 0.5657, 0.427, 0.4122], ["O", 0.7256, 0.8139, 0.7515], ["O", 0.3951, 0.1995, 0.3578], ["O", 0.2035, 0.4854, 0.4318], ["Ta", 0.7803, 0.9599, 0.7902], ["O", 0.797, 0.6616, 0.9608], ["Al", 0.843, 0.817, 0.2915], ["O", 0.9869, 0.3387, 0.7995], ["O", 0.4562, 0.0522, 0.9714], ["Al", 0.3809, 0.7185, 0.7775], ["O", 0.8158, 0.9099, 0.9499], ["O", 0.154, 0.7307, 0.4826], ["O", 0.9965, 0.3638, 0.4931], ["Ta", 0.8864, 0.4348, 0.2125], ["Ta", 0.6464, 0.2258, 0.8895], ["Al", 0.9369, 0.0488, 0.6031], ["Al", 0.332, 0.8268, 0.334], ["O", 0.3916, 0.5912, 0.1589], ["O", 0.7217, 0.15, 0.0125], ["O", 0.9242, 0.0158, 0.7565], ["Ta", 0.0131, 0.7811, 0.5381], ["O", 0.6923, 0.419, 0.5095], ["Al", 0.669, 0.6822, 0.7127], ["Ta", 0.3704, 0.9233, 0.6139], ["O", 0.6139, 0.7, 0.1313], ["O", 0.9058, 0.8033, 0.4244], ["O", 0.5175, 0.6648, 0.7232], ["O", 0.6116, 0.9988, 0.3773], ["O", 0.7398, 0.3578, 0.8955], ["O", 0.1557, 0.5573, 0.6463], ["O", 0.8714, 0.4716, 0.6477], ["O", 0.9017, 0.4363, 0.0345], ["Ta", 0.5493, 0.1661, 0.3473], ["Al", 0.1999, 0.1782, 0.6334], ["O", 0.796, 0.1155, 0.2464], ["O", 0.0166, 0.4991, 0.2746], ["O", 0.4125, 0.44, 0.3592], ["O", 0.9838, 0.2804, 0.1869], ["O", 0.5526, 0.1243, 0.1809], ["O", 0.2773, 0.048, 0.6478], ["O", 0.8067, 0.5511, 0.3407], ["Al", 0.4889, 0.6395, 0.0622], ["Ta", 0.743, 0.5071, 0.9723], ["O", 0.4599, 0.8413, 0.2655], ["O", 0.829, 0.7296, 0.1693], ["O", 0.2249, 0.2493, 0.5013], ["O", 0.3328, 0.9082, 0.4618], ["O", 0.2333, 0.7013, 0.8226], ["O", 0.5717, 0.283, 0.7297], ["O", 0.4418, 0.6747, 0.9194], ["Ta", 0.913, 0.1887, 0.3236], ["O", 0.6903, 0.9253, 0.1599], ["O", 0.5795, 0.5646, 0.3362], ["Al", 0.6986, 0.0752, 0.1374], ["O", 0.7793, 0.99, 0.604], ["Ta", 0.74, 0.7954, 0.0408], ["O", 0.6707, 0.0801, 0.8053], ["O", 0.6831, 0.5606, 0.8091], ["O", 0.3702, 0.5054, 0.5983], ["O", 0.9712, 0.5995, 0.4931], ["O", 0.5245, 0.9619, 0.5996], ["Ta", 0.4216, 0.3655, 0.6851], ["Al", 0.4471, 0.1675, 0.0658], ["Ta", 0.0895, 0.9762, 0.2171], ["Al", 0.0138, 0.402, 0.9323], ["O", 0.7275, 0.6584, 0.5748], ["Al", 0.532, 0.5653, 0.8479], ["O", 0.3331, 0.7457, 0.625], ["O", 0.0345, 0.9365, 0.5629], ["O", 0.3491, 0.6747, 0.3887], ["O", 0.5021, 0.3434, 0.5364], ["O", 0.6995, 0.775, 0.3338], ["O", 0.7421, 0.5073, 0.1462], ["Al", 0.6506, 0.0133, 0.5299], ["O", 0.5193, 0.2659, 0.9757], ["Ta", 0.4461, 0.8959, 0.9462], ["O", 0.8331, 0.3314, 0.3282], ["O", 0.5789, 0.5232, 0.9945]]}, "structure_after_r2scan": {"lattice_angstrom": [[11.412, 0.296, -0.061], [0.296, 11.689, 0.391], [-0.061, 0.391, 11.68]], "sites_fractional": [["O", 0.9467, 0.9104, 0.1834], ["O", 0.6063, 0.3103, 0.3172], ["O", 0.2068, 0.8689, 0.2543], ["O", 0.1319, 0.3385, 0.0032], ["O", 0.059, 0.0755, 0.3158], ["O", 0.4366, 0.4463, 0.8145], ["Ta", 0.2877, 0.3431, 0.3905], ["Ta", 0.1612, 0.2431, 0.1286], ["Ta", 0.2725, 0.6234, 0.5356], ["O", 0.1264, 0.0887, 0.0932], ["Ta", 0.0903, 0.6467, 0.7705], ["O", 0.5992, 0.8715, 0.957], ["O", 0.3236, 0.2179, 0.1174], ["Ta", 0.8018, 0.5416, 0.5144], ["Ta", 0.9405, 0.3183, 0.6563], ["O", 0.6315, 0.1581, 0.5023], ["Al", 0.6969, 0.6274, 0.2485], ["O", 0.3, 0.2705, 0.7109], ["O", 0.978, 0.7427, 0.6856], ["O", 0.0495, 0.1748, 0.6488], ["Al", 0.6556, 0.2788, 0.5911], ["Al", 0.0455, 0.5028, 0.4296], ["Al", 0.6032, 0.8744, 0.2912], ["O", 0.0316, 0.5488, 0.8817], ["O", 0.7998, 0.2441, 0.6585], ["O", 0.2017, 0.3291, 0.2624], ["Al", 0.4278, 0.5874, 0.3003], ["O", 0.3753, 0.8336, 0.0442], ["O", 0.9048, 0.1364, 0.4799], ["O", 0.39, 0.8744, 0.7859], ["Al", 0.5676, 0.4234, 0.4088], ["O", 0.7142, 0.8054, 0.7499], ["O", 0.403, 0.2064, 0.3642], ["O", 0.2015, 0.4948, 0.44], ["Ta", 0.7825, 0.9441, 0.7844], ["O", 0.7856, 0.653, 0.9575], ["Al", 0.8345, 0.8288, 0.263], ["O", 0.9936, 0.3374, 0.8044], ["O", 0.4206, 0.0644, 0.9727], ["Al", 0.3723, 0.7211, 0.7864], ["O", 0.8246, 0.8863, 0.9414], ["O", 0.1439, 0.7351, 0.4742], ["O", 0.9918, 0.3826, 0.5082], ["Ta", 0.8916, 0.4357, 0.2181], ["Ta", 0.6688, 0.2157, 0.8844], ["Al", 0.9434, 0.0502, 0.6108], ["Al", 0.3352, 0.8297, 0.3343], ["O", 0.3756, 0.6155, 0.1674], ["O", 0.7414, 0.129, 0.0106], ["O", 0.9273, 0.005, 0.7589], ["Ta", 0.9994, 0.7923, 0.5212], ["O", 0.695, 0.4114, 0.5071], ["Al", 0.6582, 0.677, 0.7141], ["Ta", 0.3687, 0.9205, 0.6057], ["O", 0.6048, 0.7029, 0.1181], ["O", 0.9052, 0.8379, 0.3954], ["O", 0.5066, 0.6611, 0.7314], ["O", 0.6149, 0.9923, 0.3819], ["O", 0.7555, 0.3458, 0.8976], ["O", 0.1567, 0.5683, 0.6541], ["O", 0.8582, 0.4708, 0.6547], ["O", 0.905, 0.4278, 0.0399], ["Ta", 0.5574, 0.1667, 0.3428], ["Al", 0.2046, 0.1814, 0.636], ["O", 0.7903, 0.1122, 0.2584], ["O", 0.0193, 0.5003, 0.2795], ["O", 0.4123, 0.4453, 0.3586], ["O", 0.9978, 0.2743, 0.2008], ["O", 0.5605, 0.1229, 0.1775], ["O", 0.2779, 0.0465, 0.6419], ["O", 0.8072, 0.5409, 0.3426], ["Al", 0.4516, 0.6942, 0.0711], ["Ta", 0.7404, 0.4933, 0.9719], ["O", 0.4629, 0.8473, 0.2638], ["O", 0.8309, 0.7205, 0.1637], ["O", 0.2206, 0.253, 0.5016], ["O", 0.3323, 0.9127, 0.4538], ["O", 0.2203, 0.7111, 0.8255], ["O", 0.5803, 0.2769, 0.7293], ["O", 0.4377, 0.6634, 0.925], ["Ta", 0.9134, 0.1784, 0.328], ["O", 0.7072, 0.9188, 0.1745], ["O", 0.579, 0.5631, 0.3319], ["Al", 0.7095, 0.0683, 0.1424], ["O", 0.7851, 0.9793, 0.6042], ["Ta", 0.7396, 0.7801, 0.0334], ["O", 0.6755, 0.0689, 0.806], ["O", 0.6796, 0.5534, 0.8144], ["O", 0.3742, 0.5067, 0.5988], ["O", 0.9562, 0.6133, 0.4912], ["O", 0.5252, 0.9538, 0.5981], ["Ta", 0.4263, 0.3622, 0.6886], ["Al", 0.4549, 0.1713, 0.0623], ["Ta", 0.0874, 0.9723, 0.2059], ["Al", 0.0112, 0.4072, 0.9299], ["O", 0.7065, 0.6525, 0.5735], ["Al", 0.5252, 0.5529, 0.8614], ["O", 0.3229, 0.7501, 0.6272], ["O", 0.0343, 0.9367, 0.5592], ["O", 0.354, 0.6804, 0.3964], ["O", 0.5023, 0.3414, 0.5376], ["O", 0.703, 0.7604, 0.3283], ["O", 0.7473, 0.5107, 0.148], ["Al", 0.6524, 0.0057, 0.5309], ["O", 0.5365, 0.2513, 0.9636], ["Ta", 0.4454, 0.9174, 0.933], ["O", 0.8366, 0.3258, 0.3269], ["O", 0.5839, 0.4886, 0.9991]]}, "run_times": ["r²SCAN and HSE06 on the channel's crystal in our DFT code (8 atoms): 296 s on 16 vCPUs (Intel Xeon).", "melt, quench and vibrations of the glass with PET-MAD, 6 runs (108 atoms): 1,697 to 1,790 s each on 4 vCPUs (AMD EPYC).", "r²SCAN relaxation of the glass in our DFT code, 6 runs (108 atoms): 125 to 575 s each on 16 vCPUs (AMD EPYC).", "levels of the glass in our DFT code, once with HSE06 and twice with dielectric-dependent PBE0, 6 runs (108 atoms): 189 to 618 s each on 16 vCPUs (AMD EPYC, Intel Xeon).", "melt and quench of the insulator on the channel with PET-MAD, 10 runs (274 atoms): 667 to 1,857 s each on 16 vCPUs (AMD EPYC, Intel Xeon).", "r²SCAN relaxation of the stack in our DFT code, 10 runs (274 atoms): 377 to 624 s each on 16 vCPUs (AMD EPYC, Intel Xeon)."]}